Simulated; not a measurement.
{"formula": "InGaP2", "space_group": "I-42d", "property": "point defect", "of": {"defect": "In vacancy"}, "method": {"name": "r²SCAN supercell at one k-point, searched from several starting structures in PBEsol, corrected for its size, and set against HSE06's band edges", "program": "VASP 6.6.1, with our DFT code for the band edges and the permittivity, and pydefect 0.10.1 for the correction", "known_error": "This sort of defect wasn't checked systematically, but donors' levels deeper than 0.1 eV were 0.4 eV from measured ones on average, and anion vacancies' 0.6 eV; formation energies were 0.5 eV off for Schottky and Frenkel pairs, nearly all in halides, and a like calculation of neutral oxygen vacancies was 0.8 eV off."}, "notes": ["Charges from +3 to −3 were calculated, in a supercell of 48 atoms whose images lie 10.6 Å apart. There, at one mean-value k-point, away from Γ, VASP relaxed 43 defect structures with PBEsol, and then, with r²SCAN, the best at each charge that the defect held. A relaxation stops, often at its first step in the second functional, once it is predicted to gain under 4 meV more in the first or 8 meV in the second, and that gain is counted. One that runs out of steps may have up to 50 meV left. The size correction (after Kumagai and Oba) uses a static permittivity of 12.1 to 12.2 by axis.", "At a charge of −1 or above, the vacancy's holes can bond the anions around it in many ways. So further starting structures brought those anions together, or moved one towards the empty site. The most promising new structures, if any, were also relaxed in r²SCAN, and count where it finds them clearly lower. A still lower one isn't ruled out.", "The remaining notes are on the crystal's structure and ground state.", "The gap in r²SCAN is typically 20 to 30% too narrow, by our tests."], "caution": "Some of these results are doubtful; see the notes after them.", "structure": {"cell": {"a": 5.69, "c": 11.279}, "sites": [["In", "4a", 0, 0, 0], ["Ga", "4b", 0, 0, 0.5], ["P", "8d", 0.2771, 0.25, 0.125]], "relaxed_in": "r²SCAN", "starting_structure": "a calculated one from the Alexandria database"}, "values": {"host_band_gap_eV": 1.97, "stable_charges": null, "transition_levels": [{"charges": "+3/+1", "above_valence_band_eV": 0.37, "below_conduction_band_eV": 1.59}, {"charges": "+1/-1", "above_valence_band_eV": null, "below_conduction_band_eV": null}, {"charges": "-1/-2", "above_valence_band_eV": null, "below_conduction_band_eV": null}, {"charges": "-2/-3", "above_valence_band_eV": 1.22, "below_conduction_band_eV": 0.75}], "formation_energy_with_fermi_level_at_valence_band_top_eV": {"+3": 1.54, "+2": 2.0, "+1": 2.29, "0": 3.55, "-1": null, "-2": 5.12, "-3": 6.34}, "formation_energy_with_fermi_level_in_mid_gap_eV": null, "growth_for_these_energies": {"favours_the_defect": "most", "chemical_potentials_from_elements_at_0_K_eV": {"In": -0.76}, "in_equilibrium_with": ["the phases into which the crystal would decompose, in its place", "elemental P", "solid InP from the Materials Project"]}, "opposite_growth": {"chemical_potentials_from_elements_at_0_K_eV": {"In": 0.0}, "in_equilibrium_with": ["the phases into which the crystal would decompose, in its place", "elemental In"], "adds_to_formation_energy_eV": 0.76}, "unpaired_electrons": {"+3": 0, "+1": 0, "-1": 0, "-2": 1, "-3": 0}, "capture_of_a_carrier": {"charge_before": -3, "captures": "hole", "zero_phonon_line_eV": 1.22, "relaxation_energy_eV": 0.16, "mean_phonon_energy_meV": 20, "huang_rhys_factor": 8.0, "classical_barrier_to_nonradiative_capture_eV": 1.77, "emission_peak_if_radiative_eV": 1.06, "emission_width_at_300_K_eV": 0.22}}, "ground_state": {"method": "r²SCAN", "program": "our DFT code", "energy_above_hull_meV_per_atom": 12, "magnetic_order": "none"}, "notes_on_the_results": {"notes": ["Aligned by the mean electrostatic potential, HSE06's valence-band top lies 0.25 eV below r²SCAN's, and its conduction-band bottom 0.13 eV above r²SCAN's, whose gap is 1.59 eV with the supercell's settings. Unless it is said below, a deep level stays put while those edges move, so its depth changes by that edge's shift.", "The level (+3/+1) takes more than one electron at once, but there the charge +2 lies 0.09 eV higher, so near that a negative U isn't shown.", "At a charge of −3, its 4 nearest P (at first 2.55 Å away) move about 0.25 Å inwards. At a charge of −2, with one unpaired electron and 46% of the atoms' spin on one P, its 4 nearest P (at first 2.55 Å away) move by 0.1 to 0.3 Å inwards. At a charge of +1, one P atom nearby moves 2.6 Å, into the empty site, and then has 3 P at 2.25 to 2.31 Å. At a charge of +3, one P atom nearby moves 2.6 Å, into the empty site, and then has 3 P at 2.26 to 2.28 Å.", "At a charge of −1 it or the atoms near it can rearrange, but the best such structure that was found misses being stable by 0.61 eV where it comes nearest: one P atom nearby moves 2.6 Å, into the empty site, and then has 3 P at 2.26 to 2.30 Å.", "These energies put the crystal 12 meV per atom above its competing phases of other formulas, which is within the functional's error, so it is taken as level with them, which narrows the chemical potentials' range or fixes them.", "At a charge of −3 the defect can capture a hole from the valence-band top, which frees 1.22 eV. The atoms then move, by 2.3 amu^½ Å in mass-weighted distance, and give 0.16 eV to phonons, so the emission peaks at 1.06 eV. Of that relaxation, 0.04 eV is the correction for the cell's size, mostly for the ions' polarisation beyond it. The motion and its forces are only those within the cell. By the forces that set off that motion, the phonons' mean energy is 20 meV, and so the Huang–Rhys factor is 8.0. That makes the band 0.13 eV wide at half its height in the cold, and 0.22 eV at 300 K. The two states' parabolas cross 1.8 eV up, which is the classical barrier to capture without light. Any error in HSE06's gap passes into these energies. Stiff modes rule the phonons' mean energy, so the Huang–Rhys factor is a lower bound. In our tests in GaN, this method's emission peaks were 0.15 to 0.9 eV too low.", "The closed shell at a charge of −1 came out unstable beside a stable open one, from whose structure it wasn't started. So a lower form or spin of it may have been missed, and its energy and levels aren't settled. That charge may be the lowest in mid-gap, so the energy there isn't settled.", "These numbers aren't settled, and are only for information. The charges that came out stable are +3, +1, −2 and −3. With the Fermi level at the valence-band top, the formation energy came out at 4.79 eV at a charge of −1. Counted from the valence-band top, the runs put the level (+1/−2) at 0.94 eV. In mid-gap the formation energy came out at 3.16 eV.", "The size correction reaches 2.2 eV, so the energy at a charge of −3 is less sure. At a charge of +1 and +3 it has in effect become P on In's site beside a vacancy of P. No barrier to that change was calculated, so a plain vacancy may persist, with other levels. Only the nearest neighbours are listed, so longer bonds may be left out.", "The remaining notes are on the crystal's structure and ground state.", "Learned potentials relaxed some other structures of this formula and put them higher, and DFT didn't calculate them, so one may still be lower."]}, "run_times": {"this_property": ["Our DFT code, r²SCAN single point (8 atoms, 75 k-points): 7 s on 4 vCPUs (AMD EPYC).", "Our DFT code, HSE06 single point with band energies (8 atoms, 75 k-points, bands at 3 k-points): 41 s on 16 vCPUs (Intel Xeon).", "Our DFT code, r²SCAN single point with band energies (8 atoms, 5×5×5 k-mesh, bands at 4 k-points): 5 s on 4 vCPUs (AMD EPYC).", "Our DFT code, r²SCAN DFPT Γ-point phonons, permittivity and Born charges with their ground state (8 atoms, 75 k-points, 8×8×8 k-mesh for the density and further k-points of its own for the field's response): 34 s on 16 vCPUs (AMD EPYC).", "pydefect, finite-size charge corrections, 51 runs: 2 to 3 s each on 4 vCPUs, summing to 1.8 min.", "Its runs, timed or not, include those on the perfect crystal, and any on an element, but not those behind its hull of competing phases."]}}